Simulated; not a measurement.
{"formula": "RuO2", "space_group": "Pa-3", "property": "relaxed structure and ground state", "method": {"name": "BLYP", "program": "dft", "in_general": "The crystal is relaxed with density functional theory in a plane-wave PAW code, using BLYP, a GGA functional, with spin. DFT starts from a learned potential's guess (PET-MAD or PET-OMat) where that lies near the starting structure, and from the starting structure too where the guess goes far. A few collinear magnetic orders are tried wherever a moment survives, and the relaxation keeps the starting symmetry unless such an order lowers it. All this is at 0 K, for perfectly ordered crystals, without zero-point energy, spin–orbit coupling, a Hubbard U or long-range dispersion forces."}, "values": {"volume_Å3_per_atom": 10.03, "density_g_per_cm3": 7.35, "formation_energy_eV_per_atom": -1.045, "band_gap_eV": 0.0, "magnetic_order": "none"}, "structure": {"cell": {"a": 4.937}, "sites": [["Ru", "4a", 0, 0, 0], ["O", "8c", 0.3501, 0.3501, 0.3501]], "relaxed_in": "BLYP", "starting_structure": "a calculated one from the Materials Project", "before_relaxation": {"space_group": "Pa-3", "cell": {"a": 4.842}, "sites": [["Ru", "4a", 0, 0, 0], ["O", "8c", 0.3509, 0.3509, 0.3509]]}}, "notes_on_the_results": {"notes": ["Relaxed RuO₂: space group Pa-3, 12 atoms in the primitive cell, 10.03 Å³ per atom, 7.35 g/cm³", "Neighbours: Ru has 6 O at 2.02 Å [RuO₆ octahedron, angles 82 to 98°]. O has 3 Ru at 2.02 Å. The shortest Ru–Ru distance is 3.49 Å.", "Formation energy: −1.045 eV per atom, from hcp Ru (space group P6_3/mmc) and O₂ molecules.", "Magnetism: no moments. No lower state came from starting with parallel or opposed spins.", "Band gap (BLYP): none, so it is a metal. The density of states at the Fermi level, averaged over about 0.1 eV, is 0.51 per eV per atom."]}, "run_times": {"this_calculation": ["BLYP single point, 10 runs: from 3 s (12 atoms, 250 k-points, light settings) to 88 s (24 atoms, 128 k-points, spin-polarised, light settings) on 4 vCPUs, summing to 3.9 min.", "BLYP single point (24 atoms, 5×5×5 k-mesh, spin-polarised, light settings): 5 s on 16 vCPUs (AMD EPYC).", "BLYP relaxation (12 atoms, 432 k-points, 7 steps): 34 s on 4 vCPUs (Intel Xeon).", "BLYP single point with band energies (12 atoms, 432 k-points, bands at 139 k-points): 13 s on 4 vCPUs (Intel Xeon).", "Together these used 20 vCPU-minutes."]}}